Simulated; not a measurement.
{"formula": "YSc2Ru2", "space_group": "P4/mbm", "property": "relaxed structure and formation energy", "method": {"name": "r²SCAN", "program": "dft", "known_error": "On alloys and other crystals with few anions or none in our tests, it missed measured formation enthalpies by 0.05 eV per atom and volumes by 1.5% on average. Its competing phases and elements may have used any of our builds. Put on one zero, their energies agreed within 0.13 meV per atom in nine of ten, but about one magnetic run in fifty ended in another state."}, "notes": ["A learned potential took the relaxation's first steps, and DFT finished it. No distortion of lower symmetry was looked for, except any that an order of spins or orbitals brings, so the crystal may be unstable against one.", "The hull is built from a list of measured and predicted phases of these elements, in the same method. Most of those were relaxed by a learned potential and then loosely by DFT, which in a few left the potential's cell as it was.", "In our tests the cohesive energies of 22 transition metals missed by 0.4 eV per atom on average, and a compound carries its elements' errors in proportion.", "The states at the Fermi level are averaged over about 0.1 eV.", "The formation energy is relative to hcp Y (ferromagnetic in r²SCAN, unlike the real metal; the moments lower that metal by about 40 meV per Y atom), hcp Sc (ferromagnetic in r²SCAN, unlike the real metal; the moments lower that metal by about 40 meV per Sc atom) and hcp Ru.", "Our list of phases has no other structure of this formula, so none was compared."], "values": {"formation_energy_eV_per_atom": -0.385, "energy_above_hull_meV_per_atom": 112, "cohesive_energy_eV_per_atom": 5.34, "band_gap_eV": 0.0, "states_at_fermi_level_per_eV_per_atom": 0.43, "unenhanced_sommerfeld_coefficient_mJ_per_K2_per_mol_of_atoms": 1.02, "density_g_per_cm3": 6.55, "volume_Å3_per_atom": 19.32, "magnetic_order": "none", "dimensions_of_bonding": 3, "is_polar": false, "nearest_neighbours_Å": {"Sc–Ru": 2.75, "Y–Ru": 2.9}, "neighbours": {"Y": "4 Ru at 2.90 Å, 2 Y at 3.30 Å and 8 Sc at 3.38 Å", "Sc": "6 Ru (2 at 2.75 and 4 at 2.81 Å), 3 Sc (1 at 3.07 and 2 at 3.30 Å) and 4 Y at 3.38 Å", "Ru": "6 Sc (2 at 2.75 and 4 at 2.81 Å), 2 Y at 2.90 Å and 3 Ru (2 at 3.30 and 1 at 3.36 Å)"}, "lowest_mixture_of_other_formulas": [{"formula": "Sc5Ru4", "space_group": "I4/mmm", "share_of_atoms": 0.72, "formation_energy_eV_per_atom": -0.565, "structure_is_from": "our own calculations"}, {"formula": "Y5Ru2", "space_group": "C2/c", "share_of_atoms": 0.28, "formation_energy_eV_per_atom": -0.323, "structure_is_from": "the Materials Project"}], "energy_above_that_mixture_meV_per_atom": 112}, "structure": {"cell": {"a": 7.656, "c": 3.297}, "sites": [["Y", "2a", 0, 0, 0], ["Sc", "4h", 0.1418, 0.6418, 0.5], ["Ru", "4g", 0.345, 0.845, 0]], "relaxed_in": "r²SCAN", "before_relaxation": {"source": "a calculated one from the Alexandria database", "space_group": "P4/mbm", "cell": {"a": 7.703, "c": 3.295}, "sites": [["Y", "2a", 0, 0, 0], ["Sc", "4h", 0.142, 0.642, 0.5], ["Ru", "4g", 0.3456, 0.8456, 0]]}}, "notes_on_the_results": {"notes": ["No lower state came from starting with parallel or opposed spins."]}, "run_times": {"relaxation_and_ground_state": ["The learned potential PET-MAD, first guess at the structure, which DFT may not use (10 atoms): 11 s on 4 vCPUs (AMD EPYC).", "r²SCAN single point, 7 runs (10 atoms): from 11 s (192 k-points, light settings) to 32 s (192 k-points, spin-polarised, light settings) on 4 vCPUs (Intel Xeon), summing to 2.5 min.", "r²SCAN single point, 3 runs (20 atoms, 96 k-points, spin-polarised, light settings): 11 to 18 s each on 16 vCPUs, summing to 41 s.", "r²SCAN relaxation (10 atoms, 192 k-points, 5 steps): 23 s on 4 vCPUs (Intel Xeon).", "r²SCAN single point with band energies (10 atoms, 216 k-points, bands at 138 k-points): 9 s on 16 vCPUs (AMD EPYC).", "Together these used 26 vCPU-minutes."]}}